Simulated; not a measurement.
{"reaction": "[B(OH)₄]⁻ + C₂H₂O₄ ⇌ [B(C₂O₄)(OH)₂]⁻ + 2 H₂O", "what": "Exchange of hydroxide, oxide or water for C₂H₂O₄, to give B(III) with 1 × oxalate, at a net charge of −1", "ligand": {"name": "oxalate", "as_a_neutral_molecule": "C₂H₂O₄", "SMILES_without_its_movable_protons,_and_with_its_donors_numbered": "[O-:1]C(=[O:2])C([O-:3])=[O:4]"}, "about": "An equilibrium in water at 25 °C and infinite dilution, of the sort that decides what wet etches, cleans and polishes dissolve and keep in solution. A complex here has one central atom, and is given in its lowest form found, with whatever number of bound waters that has. Ions and ligands are crossed to fill series, so many of these species would really precipitate, polymerise or react further, or form too slowly to be seen, and none of that is considered.", "series": ["Exchange of hydroxide, oxide or water for C₂H₂O₄, to give M(III) with 1 × oxalate, at a net charge of −1", "Exchange of hydroxide, oxide or water for L, with a charge of 0, to give B(III) with 1 × L, at a net charge of −1", "Exchange of hydroxide, oxide or water for C₂H₂O₄, to give B(III) with n × oxalate, at a net charge of −1", "Exchange of hydroxide, oxide or water for C₂H₂O₄, to give B(III) with 1 × oxalate, at a net charge of q"], "method": {"solvent": "There are two models of the water, both inside a continuum. The fuller one gives each solute 12 explicit outer waters, beyond any that are bound to its centre. The other has no outer waters. The continuum has no hydrogen bonds, and hydrates small or highly charged ions too weakly, so without outer waters a reaction that neutralises charge is often too favourable by many powers of ten.", "structures": "The learned potential OrbMol-v2, with a cheap continuum and corrections from DFT, searched the number of bound waters, the donors, the protons' places, the shape and the conformation. The lowest forms were then relaxed in B3LYP-D4 by PySCF, in C-PCM water with SMD's radii, with def2-SVP on H to F, def2-TZVP on heavier atoms (less the main groups' f functions), and diffuse functions on N, chalcogens and halogens. They were ranked by their free energy in ωB97M-V, the main method, less 8 kJ/mol for each bound water, which is our estimate of its gain from outer waters. The lowest was given outer waters, as were any close second and any likely form with one or two more bound waters, which may last only among outer ones. The lowest of those was then taken, by that method and the potential's vibrations, or by DFT's own where those were in doubt. It's used in every method. The model with no outer waters uses the form from which that cluster was begun, which needn't be its own lowest. Except under its clusters, a species is described below as it is with no outer waters.", "outer_waters": "The learned potential searched about 250 arrangements of the outer waters on that form, and B3LYP-D4 relaxed the whole of the likeliest cluster in which the solute keeps its protons and ligands. Its vibrations are from one-sided differences of DFT's forces, less the potential's estimate of their anharmonic error. A solute X has the chemical potential of X(H₂O)₁₂, less that of (H₂O)₁₂ at a twelfth of the liquid's concentration. One minimum so stands for the liquid's many arrangements. Bound waters may come off as it relaxes, which leaves more than 12 outer ones, and those further ones are subtracted at water's own chemical potential. The solute's conformation isn't searched again among the waters, so it may keep an inner hydrogen bond that they would really open. A free ligand, or an ion with only water's ligands, usually has the mean of two or three independent searches. Any CCSD(T) value with outer waters is ωB97M-V's, plus what CCSD(T) changes in the reaction without them, in which each proton is for this counted as H₃O⁺ less H₂O. There is none if a species has another form among the waters.", "free_energies": "All methods share the terms for nuclear motion: a rigid rotor with B3LYP-D4's unscaled harmonic vibrations, from differences of its forces, with Grimme's free-rotor entropy for modes under about 100 cm⁻¹. Small imaginary wavenumbers, which waters' nearly free turns often give, count as real. The terms include the spin's multiplicity and the symmetry number, which for a complex and its clusters is that of its donors on the nearest ideal polyhedron, halved if it's chiral and its ligand isn't. A linear complex has the whole molecule's, if that is larger. Other forms, conformers and orbital degeneracy aren't counted. Solutes are at 1 mol/L, and water is the pure liquid.", "energies": "Final energies are single points by PySCF, in the def2-TZVPD basis with density fitting, in SMD's continuum of water at 25 °C, with SMD18's radii for Br and I and at least 2 Å for each metal. Elements past Kr have def2's scalar-relativistic core potentials, and there is no other relativity, no spin–orbit coupling and no counterpoise correction. The second continuum is C-PCM, with 1.2 times the van der Waals radii (1.32 Å for H, and at least 2.4 Å for metals) and no surface tensions. The values in a vacuum are on the same structures. There most ions with two or more negative charges don't bind their last electrons, which only the basis holds in. CCSD(T) is a composite estimate of its basis limit in a vacuum, with ωB97M-V's solvation energy added: Hartree–Fock in quadruple zeta, MP2's correlation extrapolated from triple and quadruple zeta (both by PySCF), and Psi4's DLPNO-CCSD(T) less its local MP2 in triple zeta, with its normal cut-offs, but for a tight one on pairs and looser ones on triples. The bases are jun-cc-pV(n+d)Z for H, B to F and Al to Cl, cc-pwCVnZ for the d block, and aug-cc-pwCVnZ less its highest diffuse shell for the heavier p block, with core potentials from Cu on. The d block's outer cores and the heavier p block's d shells are correlated, and other cores are frozen. On 14 small reactions of ours, the local approximation was 0.014 eV (0.6% of their mean size) from canonical CCSD(T) on average, and at most 0.04 eV (3%), and bound every complex a little too weakly.", "water": "With outer waters, a water molecule's chemical potential is the step from (H₂O)₁₂ to (H₂O)₁₃, by the means of about 16 searches of each. Without them, it's that of one molecule in the continuum, at 55.34 mol/L.", "properties": "Charges, spins and Wiberg's bond orders are of ωB97M-V's orbitals in SMD, in intrinsic atomic orbitals that are built on the free atoms' Hartree–Fock orbitals. The frontier levels are that calculation's too, where the lowest empty one is often a diffuse state, and the dipole is about the centre of mass.", "tests": "Of 464 species that were searched again with twice the starts, 13 came out over 14 kJ/mol lower with outer waters, which is 2.5 powers of ten in a constant, and 13 as much higher. The largest fall was 25 kJ/mol. Of 925 searches of outer waters on ions that had several, 1 ended over 25 kJ/mol above their middle one, or the lower of two. Such a stray is left out, but wouldn't be noticed in a complex with a ligand, which nearly always has only one. In 189 reactions with no outer waters, ωB97M-V/def2-QZVPPD was 2.9 kJ/mol from the main method on average (4.2% of their free energies' mean size). In 189 reactions with no outer waters, ωB97M-V by Psi4 was 0.9 kJ/mol from the main method on average (1.3% of their free energies' mean size).", "runs": "The runs below include those on rival forms, whose warnings needn't apply to the forms that are used."}, "results": [{"model": "with 12 outer waters", "equation": "[B(OH)₄]⁻ + C₂H₂O₄ ⇌ [B(C₂O₄)(OH)₂]⁻ + 2 H₂O", "known_error": "We found too few measured constants of this sort to check it. As a rough guide, this is the check of our binding constants. Against 553 binding constants that were measured, or follow from measured constants, ωB97M-V's values with 12 outer waters were 2.5 powers of ten off on average (50% of their mean size), with a mean error of +1.8.", "scatter": "Independent searches of one solute's outer waters scatter by about 6 kJ/mol, which here is a standard deviation of about 1.3 in the value.", "log₁₀ K of exchange": {"ωB97M-V": 8.1, "PBE0-D3(BJ)": 8.0, "r²SCAN-D4": 6.4, "CCSD(T)": 8.7}, "agreement": "The 4 methods agree in sign, and span 2.3, or 28% of ωB97M-V's value. They share the structures and the model of the water, whose errors aren't in that spread."}, {"model": "with no outer waters", "equation": "[B(OH)₄]⁻ + C₂H₂O₄ ⇌ [B(C₂O₄)(OH)₂]⁻ + 2 H₂O", "known_error": "We found too few measured constants of this sort to check it. As a rough guide, this is the check of our binding constants. Against 553 binding constants that were measured, or follow from measured constants, ωB97M-V's values with no outer waters were 9.3 powers of ten off on average (185% of their mean size), with a mean error of +9.3.", "log₁₀ K of exchange": {"ωB97M-V": 15.4, "PBE0-D3(BJ)": 15.8, "r²SCAN-D4": 15.1, "LC-ωPBE-D3(BJ)": 16.1, "CCSD(T)": 16.0}, "agreement": "The 5 methods agree in sign, and span 1.0, or 6% of ωB97M-V's value. They share the structures and the model of the water, whose errors aren't in that spread.", "in_another_continuum": {"ωB97M-V in C-PCM": 18.3}}], "free_energy's_parts_kJ_per_mol": {"ωB97M-V energy in a vacuum": -120.6, "ωB97M-V SMD solvation": 50.0, "B3LYP-D4 nuclear motion, with spin and symmetry": -17.4, "total with no outer waters": -87.9, "ωB97M-V change to the model with outer waters": 41.5, "total with 12 outer waters": -46.5}, "species": [{"species": "[B(OH)₄]⁻", "spin": "singlet", "coordination_number": 4, "shape": "tetrahedral", "bonds_to_the_centre": [{"donor": "OH", "B3LYP-D4_lengths_Å": [1.48, 1.48, 1.48, 1.48], "ωB97M-V_bond_orders": [0.77, 0.77, 0.77, 0.77]}], "ωB97M-V_charges_e": {"B": 0.91, "OH, on average": -0.48}, "most_positive_proton": {"on": "O", "ωB97M-V_charge_e": 0.384, "B3LYP-D4_bond_length_Å": 0.967}, "ωB97M-V_levels_eV": {"highest filled": -10.084, "lowest empty": 0.796}, "ωB97M-V_dipole_D": 0.01, "ωB97M-V_SMD_solvation_energy_kJ_per_mol": -315.7, "CCSD_T1_diagnostic": 0.0123, "B3LYP-D4_zero_point_energy_kJ_per_mol": 156.0, "B3LYP-D4_symmetric_stretch_of_the_bonds_to_the_centre_cm⁻¹": 734, "symmetry_number": 12, "searched": {"relaxations by the learned potential": 264, "constitutions ranked by DFT": 6, "forms that DFT began to relax": 6}, "other_forms": [{"form": "[BO(OH)₂]⁻", "spin": "singlet", "shape": "trigonal planar", "donors": {"O": 1, "OH": 2}, "free_energy_above_it_with_no_outer_waters_kJ_per_mol": {"ωB97M-V": 9.2, "PBE0-D3(BJ)": 8.3, "r²SCAN-D4": 9.7, "LC-ωPBE-D3(BJ)": 10.6}}], "its_clusters_with_outer_waters": [{"hydrogen_bonds_given_to_the_outer_waters": 3, "hydrogen_bonds_taken_from_them": 6, "ωB97M-V_charge_on_them_e": -0.33, "B3LYP-D4_bonds_to_the_centre_Å": {"OH": [1.469, 1.471, 1.481, 1.496]}, "ωB97M-V_chemical_potential_less_that_with_no_outer_waters_kJ_per_mol": -11.4}, {"hydrogen_bonds_given_to_the_outer_waters": 3, "hydrogen_bonds_taken_from_them": 7, "ωB97M-V_charge_on_them_e": -0.38, "B3LYP-D4_bonds_to_the_centre_Å": {"OH": [1.473, 1.48, 1.481, 1.485]}, "ωB97M-V_chemical_potential_less_that_with_no_outer_waters_kJ_per_mol": -9.9}, {"hydrogen_bonds_given_to_the_outer_waters": 4, "hydrogen_bonds_taken_from_them": 7, "ωB97M-V_charge_on_them_e": -0.36, "B3LYP-D4_bonds_to_the_centre_Å": {"OH": [1.469, 1.482, 1.483, 1.484]}, "ωB97M-V_chemical_potential_less_that_with_no_outer_waters_kJ_per_mol": -12.1}]}, {"species": "C₂H₂O₄", "spin": "singlet", "the_ligands'_movable_protons_are_on": {"carboxyl O": 2}, "most_positive_proton": {"on": "O", "ωB97M-V_charge_e": 0.444, "B3LYP-D4_bond_length_Å": 0.978}, "ωB97M-V_most_negative_donor's_charge_e": -0.55, "ωB97M-V_levels_eV": {"highest filled": -10.83, "lowest empty": 0.26}, "ωB97M-V_dipole_D": 4.28, "ωB97M-V_SMD_solvation_energy_kJ_per_mol": -45.9, "CCSD_T1_diagnostic": 0.0162, "B3LYP-D4_zero_point_energy_kJ_per_mol": 126.8, "symmetry_number": 1, "searched": {"relaxations by the learned potential": 176, "constitutions ranked by DFT": 1, "forms that DFT began to relax": 4}, "its_clusters_with_outer_waters": [{"hydrogen_bonds_given_to_the_outer_waters": 2, "hydrogen_bonds_taken_from_them": 3, "ωB97M-V_charge_on_them_e": 0.19, "ωB97M-V_chemical_potential_less_that_with_no_outer_waters_kJ_per_mol": -1.9}, {"hydrogen_bonds_given_to_the_outer_waters": 2, "hydrogen_bonds_taken_from_them": 2, "ωB97M-V_charge_on_them_e": 0.16, "ωB97M-V_chemical_potential_less_that_with_no_outer_waters_kJ_per_mol": -6.9}, {"hydrogen_bonds_given_to_the_outer_waters": 2, "hydrogen_bonds_taken_from_them": 4, "ωB97M-V_charge_on_them_e": 0.23, "ωB97M-V_chemical_potential_less_that_with_no_outer_waters_kJ_per_mol": -8.8}]}, {"species": "[B(C₂O₄)(OH)₂]⁻", "spin": "singlet", "coordination_number": 4, "shape": "tetrahedral", "bonds_to_the_centre": [{"donor": "carboxyl O of C₂O₄", "B3LYP-D4_lengths_Å": [1.544, 1.544], "ωB97M-V_bond_orders": [0.6, 0.6]}, {"donor": "OH", "B3LYP-D4_lengths_Å": [1.423, 1.423], "ωB97M-V_bond_orders": [0.88, 0.88]}], "ωB97M-V_charges_e": {"B": 0.94, "C₂O₄": -1.14, "OH, on average": -0.4}, "most_positive_proton": {"on": "O", "ωB97M-V_charge_e": 0.403, "B3LYP-D4_bond_length_Å": 0.967}, "ωB97M-V_levels_eV": {"highest filled": -10.337, "lowest empty": 0.809}, "ωB97M-V_dipole_D": 6.16, "ωB97M-V_SMD_solvation_energy_kJ_per_mol": -250.0, "CCSD_T1_diagnostic": 0.0156, "B3LYP-D4_zero_point_energy_kJ_per_mol": 157.6, "symmetry_number": 2, "searched": {"relaxations by the learned potential": 220, "constitutions ranked by DFT": 9, "forms that DFT began to relax": 6}, "B3LYP-D4_harmonic_wavenumbers_cm⁻¹": "85 116 232 265 334 340 351 376 462 517 579 598 653 683 842 854 923 941 1028 1134 1148 1292 1379 1764 1796 3823 3826", "B3LYP-D4_atoms_Å": "B 0.000 0.000 0.000; O 1.906 -2.974 0.272; C 1.322 -1.912 0.380; O 0.541 -1.356 -0.501; C 1.396 -0.987 1.620; O 0.670 0.069 1.389; O 2.032 -1.230 2.628; O -1.414 -0.140 0.087; O 0.511 1.097 -0.748; H -1.852 0.716 0.192; H -0.006 1.253 -1.551", "its_clusters_with_outer_waters": [{"hydrogen_bonds_given_to_the_outer_waters": 2, "hydrogen_bonds_taken_from_them": 5, "ωB97M-V_charge_on_them_e": -0.15, "B3LYP-D4_bonds_to_the_centre_Å": {"carboxyl O of C₂O₄": [1.529, 1.554], "OH": [1.421, 1.425]}, "ωB97M-V_chemical_potential_less_that_with_no_outer_waters_kJ_per_mol": 6.4}], "the_first_cluster's_B3LYP-D4_atoms_Å": "B 0.000 0.000 0.000; O 2.853 -2.077 0.294; C 1.891 -1.325 0.403; O 1.076 -0.985 -0.537; C 1.480 -0.609 1.706; O 0.451 0.145 1.454; O 2.044 -0.737 2.778; O -1.253 -0.662 -0.106; O 0.137 1.267 -0.637; H -1.949 -0.304 0.494; H -0.155 1.194 -1.575; O 1.594 -4.678 3.156; H 2.481 -4.324 2.914; H 1.418 -4.321 4.059; O 1.091 -3.575 5.659; H 0.373 -4.021 6.132; H 0.735 -2.675 5.441; O 2.402 -4.150 -1.546; H 2.661 -3.386 -0.987; H 2.614 -3.878 -2.452; O -0.578 0.672 -3.281; H -0.926 -0.235 -3.122; H -1.322 1.159 -3.667; O -3.052 0.076 1.811; H -3.973 -0.150 1.610; H -2.719 -0.666 2.375; O -1.866 -1.946 3.220; H -1.274 -2.442 2.586; H -2.447 -2.614 3.615; O 0.166 -1.102 4.917; H -0.606 -1.356 4.359; H 0.847 -0.836 4.267; O 2.799 2.002 -0.526; H 3.276 1.164 -0.616; H 1.847 1.750 -0.589; O -1.477 -1.891 -2.446; H -2.390 -2.081 -2.710; H -1.540 -1.445 -1.558; O -0.092 -3.135 1.631; H -0.208 -3.500 0.723; H 0.504 -3.750 2.121; O -0.333 -4.095 -0.987; H 0.615 -4.133 -1.252; H -0.722 -3.390 -1.547; O 4.011 -3.536 2.375; H 3.661 -2.960 1.660; H 4.604 -4.158 1.928"}], "run_times": ["a search by a learned potential (OrbMol-v2, with a cheap continuum), with single points by B3LYP-D4 in C-PCM water in PySCF, 3 runs (3 to 9 atoms): 18 to 63 s each on 8 vCPUs (AMD EPYC).", "relaxation of the likeliest forms by B3LYP-D4 in C-PCM water, in PySCF, 3 runs (3 to 9 atoms): 17 to 141 s each on 4 vCPUs (AMD EPYC).", "a search by a learned potential (OrbMol-v2, with a cheap continuum), with single points and forces by B3LYP-D4 in C-PCM water in PySCF (9 atoms): 67 s on 8 vCPUs (AMD EPYC).", "vibrations by B3LYP-D4 in C-PCM water, in PySCF, 5 runs (3 to 11 atoms): 5 to 210 s each on 4 vCPUs (AMD EPYC).", "def2-TZVPD single points in PySCF, in four functionals in SMD water, and in ωB97M-V also in C-PCM and a vacuum, 11 runs (3 to 11 atoms): 11 to 210 s each on 4 vCPUs (AMD EPYC, Intel Xeon).", "a search of outer waters by a learned potential (OrbMol-v2, with a cheap continuum), 7 runs (44 to 47 atoms): 628 to 912 s each on 32 vCPUs (AMD EPYC, Intel Xeon).", "relaxation with outer waters by B3LYP-D4 in C-PCM water, in PySCF, 7 runs (44 to 47 atoms): 292 to 1,277 s each on 16 vCPUs (AMD EPYC, Intel Xeon).", "vibrations with outer waters by B3LYP-D4 in C-PCM water, in PySCF, 8 runs (44 to 47 atoms): 1,247 to 1,798 s each on 32 vCPUs (AMD EPYC).", "def2-TZVPD single points in PySCF, in three functionals in SMD water, 7 runs (44 to 47 atoms): 496 to 894 s each on 16 vCPUs (AMD EPYC, Intel Xeon).", "a search by a learned potential (OrbMol-v2, with a cheap continuum), with single points and forces by B3LYP-D4 in C-PCM water in PySCF (14 atoms): 193 s on 16 vCPUs (AMD EPYC).", "relaxation of the likeliest forms by B3LYP-D4 in C-PCM water, in PySCF (14 atoms): 172 s on 8 vCPUs (Intel Xeon)."]}